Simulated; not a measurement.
{"formula": "AgInO2", "space_group": "P6_3/mmc", "property": "large polarons", "method": {"name": "r²SCAN, by Fröhlich's model and Feynman's solution of it, from the band masses, the Born charges and the vibrations at Γ", "program": "dft", "known_error": "In our tests on six simple semiconductors and halides, the electrons' coupling lay within 20% of the value that follows from measurements in five (listed by Devreese, arXiv:cond-mat/0004497) and was half of it in CuCl (whose measured phonon we took from memory), and holes, edges of d or f bands and compounds of Pb, Bi or Po weren't tested."}, "notes": ["Spin–orbit coupling is left out. Where the edge is made of the p, d or f levels of In, it can change a mass severalfold, and the other values change with the mass.", "Masses are in electron masses, at the polar phonons' energy from each band edge, and α is the Fröhlich coupling. The model leaves out short-range forces, which can trap a carrier whatever its α.", "The remaining notes are on the crystal's structure and ground state.", "r²SCAN puts Cu's and Ag's filled d levels too high, so such a compound's gap is typically 0.8 to 1.5 eV too narrow, and can close."], "caution": "Some of these results are doubtful; see the notes after them.", "values": {"electron_frohlich_coupling": 0.657, "electron_polaron_binding_meV": 42, "electron_polaron_mass_m_e": 0.36, "hole_frohlich_coupling": null, "hole_polaron_binding_meV": null, "hole_polaron_mass_m_e": null, "mean_longitudinal_polar_phonon_meV": 64}, "structure": {"cell": {"a": 3.284, "c": 12.634}, "sites": [["Ag", "2c", "1/3", "2/3", 0.25], ["In", "2a", 0, 0, 0], ["O", "4f", "1/3", "2/3", 0.085]], "relaxed_in": "r²SCAN", "starting_structure": "a calculated one from the Open Quantum Materials Database"}, "ground_state": {"method": "r²SCAN", "program": "dft", "energy_above_hull_meV_per_atom": 0, "magnetic_order": "none"}, "notes_on_the_results": {"notes": ["ε∞ is 5.08 and ε₀ is 8.47, and 1/ε∞ − 1/ε₀, as a mean over directions, is 0.0784. The longitudinal polar modes that screen most lie between 53 and 77 meV.", "Electrons, at Γ: the conductivity mass is 0.32, and α uses ⟨√m⟩² = 0.32. Summed over the polar modes, α is 0.66, and with a mean phonon of 63 meV the length √(ħ/2mω) is 13.7 Å. The polaron is bound by 41.9 meV, and its mass is 0.36.", "Holes, at M: their bands are flat in some direction, so they have no mass, and the model doesn't apply.", "With so narrow a calculated gap, ε∞ and a light band's mass can be far off, and the polarons' values with them."]}, "run_times": {"this_property": ["r²SCAN DFPT Γ-point phonons, permittivity and Born charges with their ground state (8 atoms, 192 k-points, 256-point k-mesh for the field's response in a reduced basis): 2.4 min on 16 vCPUs (Intel Xeon).", "r²SCAN single point with band energies, 4 runs (8 atoms, 300 k-points): from 11 s (bands at 35 k-points) to 14 s (bands at 49 k-points) on 4 vCPUs (Intel Xeon), summing to 51 s.", "Together these used 41 vCPU-minutes."]}}